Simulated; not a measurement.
{"formula": "Rb2B2S5", "space_group": "Pnma", "property": "spin–orbit splittings at the band edges", "method": {"name": "r²SCAN with spin–orbit coupling", "program": "dft", "known_error": "In our tests on 11 semiconductors with no atom heavier than tellurium, r²SCAN's split-off energies were typically 5% under the measured ones (in Carrier and Wei, arXiv:cond-mat/0403409), while its gaps are usually too narrow, and its spin splittings have had only one test against measurement (Sakano et al., arXiv:1205.3005)."}, "notes": ["The bands, and so the gap, were made self-consistent with spin–orbit coupling, with no atom moved.", "The crystal has an inversion, which with time reversal keeps every level twofold, so no band's spins are split.", "Coordinates of k are in the reciprocal axes of the conventional cell.", "The remaining notes are on the crystal's structure and ground state.", "The gap in r²SCAN+rVV10 is typically 20 to 30% too narrow, by our tests."], "structure": {"cell": {"a": 13.14, "b": 8.532, "c": 8.579}, "sites": [["Rb", "8d", 0.1698, 0.0079, 0.0638], ["B", "4c", -0.0029, 0.25, 0.3186], ["B", "4c", 0.0995, 0.25, 0.6173], ["S", "4c", 0.1251, 0.25, 0.4061], ["S", "4c", 0.1944, 0.25, 0.7617], ["S", "4c", 0.3917, 0.25, 0.0432], ["S", "4c", 0.4655, 0.25, 0.8268], ["S", "4c", 0.4727, 0.25, 0.3826]], "relaxed_in": "r²SCAN+rVV10", "starting_structure": "a guess, made by putting other elements into another crystal's structure, and relaxing or resizing it with learned potentials"}, "values": {"r²SCAN_gap_without_the_coupling_eV": 3.08, "r²SCAN_gap_with_the_coupling_eV": 3.08, "valence_top_at": "near k = (0, 0, 0.46)", "conduction_bottom_at": "near k = (0, 0, 0.48)", "valence_spin_splitting_meV": 0, "valence_spin_splitting_coefficient_α_eV_Å": 0, "conduction_spin_splitting_meV": 0, "conduction_spin_splitting_coefficient_α_eV_Å": 0}, "ground_state": {"method": "r²SCAN+rVV10", "program": "dft", "energy_above_hull_meV_per_atom": 14, "magnetic_order": "none"}, "notes_on_the_results": {"notes": ["Without the coupling, neither edge is a threefold level that lies clear of the other bands, so no split-off energy is given.", "The remaining notes are on the crystal's structure and ground state.", "An estimate puts this formula's other structure higher. It rests on a stored DFT result in the DFT code's r²SCAN, shifted by a fit to the scale of the DFT code's r²SCAN+rVV10. Only the shift depends on a structure that a learned potential relaxed."]}, "run_times": {"this_property": ["r²SCAN single point (36 atoms, 18 k-points): 15 s on 4 vCPUs (AMD EPYC).", "r²SCAN single point (36 atoms, 36 k-points): 6 s on 16 vCPUs (AMD EPYC).", "r²SCAN single point with band energies, 6 runs (36 atoms, 18 k-points): from 6 s (bands at 5 k-points) to 17 s (bands at 46 k-points) on 16 vCPUs (AMD EPYC), summing to 68 s.", "r²SCAN+SOC single point with band energies (36 atoms, 18 k-points, with a search for the band edges over many further k-points): 29 s on 16 vCPUs (AMD EPYC).", "Together these used 28 vCPU-minutes."]}}